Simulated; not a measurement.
{"formula": "NaBa4Sb3O12", "space_group": "Im-3m", "property": "the electronic and static permittivities, Born charges and optical vibrations at Γ", "method": {"name": "the dielectric response, starting from the crystal as relaxed in HSE06+D3", "program": "our DFT code", "run_in": "HSE06+D3", "as_run": ["Our DFT code calculated the response to a field and the vibrations at Γ by perturbation theory in HSE06+D3, for the relaxed crystal. The force constants come from a coarser k-mesh than usual, and are corrected by the change that r²SCAN shows between the two."], "by_quantity": ["birefringence: HSE06+D3, of the electrons alone, at long wavelengths; in size", "refractive index: HSE06+D3, of the electrons alone, at long wavelengths"], "in_general": "Perturbation theory gives the electronic permittivity and, except in most magnets, the Born charges. Where it can't take the ground state's functional, another stands in. Harmonic vibrations give the ions' part. Against measurements, r²SCAN's electronic permittivity was typically 5% off (HSE06's 2%), at worst 31% high or 66% low, and the top frequency 3%. Across 120 crystals, r²SCAN's static permittivity was typically 4% off below 20, and 21% above. Our DFT code gives the electrons' response and force constants. A repeat uses VASP. Our own scripts take slopes where runs give only forces or Berry phases, impose symmetry and sum rules, find the modes, and apply Gonze and Lee's formulas."}, "notes": ["Our DFT code calculated the response to a field and the vibrations at Γ by perturbation theory in HSE06+D3, for the relaxed crystal. The force constants come from a coarser k-mesh than usual, and are corrected by the change that r²SCAN shows between the two."], "values": {"electronic_permittivity": 3.79, "static_permittivity": 21.2, "refractive_index": 1.948, "birefringence": 0, "lowest_optical_vibration_at_Γ_in_cm⁻¹": 64, "highest_vibration_at_Γ_without_the_longitudinal_shift_in_cm⁻¹": 788, "highest_vibration_at_Γ_with_the_longitudinal_shift_in_cm⁻¹": 813}, "structure": {"cell": {"a": 8.198}, "sites": [["Na", "2a", 0, 0, 0], ["Ba", "8c", 0.25, 0.25, 0.25], ["Sb", "6b", 0, 0.5, 0.5], ["O", "12d", 0.25, 0, 0.5], ["O", "12e", 0.2715, 0, 0]], "relaxed_in": "HSE06+D3", "starting_structure": "a measured one from the Crystallography Open Database"}, "notes_on_the_results": {"notes": ["Electronic permittivity ε∞, with the ions held: 3.79. Well below the gap and above the vibrations, the mean gives a refractive index of 1.948.", "Born charges in e, as means over directions: Na +1.21, Ba +2.77 (principal values +2.39, +2.95 and +2.95), Sb +4.88 (principal values +3.49, +5.58 and +5.58), O1 −2.47 (principal values −3.89, −1.77 and −1.77), O2 −2.01.", "Static permittivity, with the ions free and the cell held: 21.2. Of the 17.4 that the ions add to the mean, 7.67 comes from the vibration at 223 cm⁻¹ (kinetic energy 77% O and 23% Sb), 3.73 from that at 135 cm⁻¹ (55% Ba, 30% Sb and 15% O) and 2.22 from that at 97 cm⁻¹ (86% Ba). The polar vibrations' mean frequency, weighted by what each adds and taken over inverse squares, is 162 cm⁻¹.", "Optical vibrations at Γ, without the longitudinal shift, run from 64 to 788 cm⁻¹, and number 57. The lowest one's kinetic energy is 100% Ba, and the highest one's 84% O and 15% Sb. With the field that a long polar wave brings, the highest frequency in any direction is 813 cm⁻¹."]}, "run_times": {"this_calculation": ["Our DFT code, HSE06+D3 DFPT Γ-point phonons with their ground state (20 atoms, 3×3×3 k-mesh): 5.5 min on 32 vCPUs (AMD EPYC).", "Our DFT code, r²SCAN DFPT Γ-point phonons with their ground state, 2 runs (20 atoms): 2.2 min (3×3×3 k-mesh) and 2.4 min (4×4×4 k-mesh) on 16 vCPUs.", "Our DFT code, HSE06 single point (20 atoms, 3×3×3 k-mesh): 32 s on 16 vCPUs (AMD EPYC).", "Our DFT code, HSE06 DFPT permittivity and Born charges with their ground state (20 atoms, 3×3×3 k-mesh): 51 s on 32 vCPUs (AMD EPYC).", "Together these used 4.8 vCPU-hours."]}}